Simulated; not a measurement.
{"formula": "Y3Te2Se", "space_group": "C2/m", "property": "electric field gradients and quadrupole couplings", "method": {"name": "r²SCAN+rVV10", "program": "dft", "known_error": "In our tests on 74 crystals, 83 quadrupole couplings of various elements lay typically 10% from the measured ones, and within 25% four times in five, though small ones can be far off."}, "notes": ["The gradients are for atoms at rest. Vzz is the tensor's principal value of largest size. A site's number counts its element's sites in the structure's order.", "Spin–orbit coupling is left out, which can move the gradients at and beside Te. In our tests it moved some heavy elements' by next to nothing, and Bi's in Bi₂Se₃ by over half."], "caution": "Some of these results are doubtful; see the notes after them.", "structure": {"cell": {"a": 7.339, "b": 12.755, "c": 7.389, "beta": 109.37}, "sites": [["Y", "4i", 0.2159, 0, 0.7157], ["Y", "8j", 0.2474, 0.1765, 0.2751], ["Te", "2a", 0, 0, 0], ["Te", "2d", 0, 0.5, 0.5], ["Te", "4g", 0, 0.3411, 0], ["Se", "4h", 0, 0.1691, 0.5]], "relaxed_in": "r²SCAN+rVV10", "starting_structure": "a calculated one from the Alexandria database"}, "values": {"sites": {"Y1": {"Vzz_1e21_V_per_m2": 0.56, "asymmetry": 0.5}, "Y2": {"Vzz_1e21_V_per_m2": -0.33, "asymmetry": 0.77}, "Te1": {"Vzz_1e21_V_per_m2": -6.66, "asymmetry": 0.05}, "Te2": {"Vzz_1e21_V_per_m2": -3.38, "asymmetry": 0.19}, "Te3": {"Vzz_1e21_V_per_m2": -3.29, "asymmetry": 0.83}, "Se": {"Vzz_1e21_V_per_m2": -0.74, "asymmetry": 0.37, "Vzz_axis": "at 48° to its shortest bond (to Y)"}}}, "ground_state": {"method": "r²SCAN+rVV10", "program": "dft", "energy_above_hull_meV_per_atom": 44, "magnetic_order": "none"}, "notes_on_the_results": {"notes": ["By Löwdin's projections, Se's p orbital along the axis of Vzz holds 1.54 electrons, and the two across it 1.53 each on average. These counts move charge from anions to cations, so they compare only between sites with like neighbours, and to about 0.03 electron. In our tests an imbalance of under 0.2 electron followed the gradient poorly.", "At Y1, Y2, Te1, Te2 and Te3, a coarser mesh of k-points may change the gradient by up to a quarter, or by 0.04 × 10²¹ V/m² where it is small.", "Where the asymmetry is near 1, Vzz's sign and axis say little."]}, "run_times": {"this_property": ["r²SCAN+rVV10 single point with electric field gradients, 2 runs (12 atoms): 19 s (576 k-points) and 19 s (288 k-points) on 16 vCPUs (AMD EPYC).", "r²SCAN+rVV10 single point (12 atoms, 288 k-points): 32 s on 16 vCPUs (AMD EPYC).", "Together these used 19 vCPU-minutes."]}}